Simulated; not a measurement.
{"formula": "CH5NTeZn", "space_group": "Pbca", "property": "effective masses", "method": {"name": "r²SCAN+rVV10 without spin–orbit coupling or phonons, as the bare bands' conductivity masses, averaged over each edge's carriers at 300 K", "program": "The DFT code and BoltzTraP2 26.3.1", "known_error": "In our tests against HSE06 with spin–orbit coupling, r²SCAN's mean masses were 8% off for the electrons of 12 semiconductors and 13% off for the holes of nine, which were mostly too light."}, "notes": ["The layers lie in the ac plane.", "A carrier's mass is the harmonic mean over directions.", "The distance to the next band is the least at one k-point, among the states within 0.1 eV of the edge.", "Spin–orbit coupling on its heavy atoms can change the masses markedly.", "Values are capped at 50 mₑ. A heavier mass is only rough, and the interpolation's noise can make it far too light.", "Coordinates of k are in the reciprocal axes of the conventional cell.", "The remaining notes are on the crystal's structure and ground state.", "The gap in r²SCAN+rVV10 is typically 20 to 30% too narrow, by our tests.", "With spin–orbit coupling a gap in r²SCAN+rVV10 is usually too narrow, so it needn't be nearer the real one than the gap without."], "caution": "The crystal's structure or ground state is in some doubt; see the notes after the results.", "values": {"electron_mass_mₑ": 0.48, "electron_masses_by_direction_mₑ": {"along c": 0.32, "along a": 0.34, "along b": 8.8}, "electron_mass_within_layers_mₑ": 0.33, "electron_density_of_states_mass_mₑ": 1.3, "effective_density_of_conduction_states_at_300_K_per_cm3": 3.5e+19, "conduction_bottom_at": "near k = (0, 0.39, 0)", "distance_to_the_next_conduction_band_eV": 0.0, "hole_mass_mₑ": 1.5, "hole_masses_by_direction_mₑ": {"along a": 0.77, "along c": 1.4, "along b": "over 50"}, "hole_mass_within_layers_mₑ": 0.99, "hole_density_of_states_mass_mₑ": 3.3, "effective_density_of_valence_states_at_300_K_per_cm3": 1.5e+20, "valence_top_at": "near k = (0, 0.39, 0)", "distance_to_the_next_valence_band_eV": 0.0}, "structure": {"cell": {"a": 6.923, "b": 17.571, "c": 7.19}, "sites": [["N", "8c", 0.1223, 0.1164, 0.0742], ["H", "8c", -0.0188, 0.1148, 0.0323], ["H", "8c", 0.1433, 0.5428, 0.1186], ["H", "8c", 0.1284, -0.0005, 0.1594], ["H", "8c", 0.1199, 0.1365, 0.2079], ["H", "8c", 0.2084, 0.0184, 0.9294], ["Zn", "8c", 0.2478, 0.7006, 0.9123], ["C", "8c", 0.2071, 0.0398, 0.0715], ["Te", "8c", 0.1257, 0.174, 0.5717]], "relaxed_in": "r²SCAN+rVV10", "starting_structure": "a measured one from the Crystallography Open Database"}, "ground_state": {"method": "r²SCAN+rVV10", "program": "dft", "energy_above_hull_meV_per_atom": 36, "magnetic_order": "none"}, "notes_on_the_results": {"notes": ["Two bands meet at the conduction bottom, to within 5 meV.", "Holes, whose edge lies at a point near k = (0, 0.39, 0): 0.77 mₑ along a, 1.39 along c and 62 along b, with a harmonic mean of 1.47. Within the layers the mass runs from 0.77 mₑ along a to 1.39 along c, with a harmonic mean of 0.99. Their density-of-states mass, with all bands and valleys, is 3.34 mₑ. At the edge's own wavevector, the next band lies 0.02 eV lower. Among the states within 0.1 eV of the edge, that vertical distance falls to zero.", "The remaining notes are on the crystal's structure and ground state.", "The crystal's relaxation moved far from the starting structure.", "Its volume ends 7% smaller and its cell's b ends 7% shorter than in the measured structure from which it began. The calculation leaves out thermal and zero-point expansion.", "The ground state's band edges weren't searched for again with spin–orbit coupling, so its gap with that may be too wide."]}, "run_times": {"this_property": ["r²SCAN+rVV10 single point with band energies, 7 runs (72 atoms, 12 k-points): from 12 s (bands at 2 k-points) to 1.8 min (bands at 320 k-points) on 16 vCPUs (AMD EPYC), summing to 6.9 min.", "BoltzTraP2, band interpolation and Boltzmann transport (72 atoms, 12 bands, 537 irreducible k-points): 7 s on 4 vCPUs (Intel Xeon).", "Together these used 1.8 vCPU-hours."]}}